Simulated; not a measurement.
{"material": "NiAs₂ on ZnO(000-1)", "family": "contacts to zinc oxide and gallium oxide", "design": {"semiconductor": "ZnO", "face": "(000-1)", "contact": "NiAs2"}, "name": "NiAs₂ on ZnO(000-1)", "semiconductor": "ZnO", "semiconductor_face": "(000-1)", "contact": "NiAs2", "contact_structure": "relaxed from COD 9012572", "contact_space_group": "Pnnm", "spin": "none, so any magnetic order is left out", "terminating_element": null, "segregated_element": null, "method": "Periodic cells of alternating semiconductor and contact, each with two interfaces and its own orientation of the contact, which takes the strain. The learned potential PET-MAD chose each cell's endings and arrangement. Our DFT code then relaxed all but the semiconductor's middle in r²SCAN (PAW, 480 eV). A barrier joins r²SCAN's Fermi level to the bulk's HSE06 band edges through the electrostatic potential in that middle, with spin–orbit coupling in the valence edge. It is the named face's, and the interface energy is the mean of that face's and the opposite one's. The interface energy is against the bulk semiconductor and the strained contact, whose strain energy is the learned potential's, at the chemical potentials given, which are in the middle of any range that is left free, and against the pure element for any added atoms. That with no reservoir has each cell at the potentials that favour it least, of those that the two crystals allow. A relaxation has settled once its forces are under 0.12 eV/Å and the next step promises under 0.03 eV, or once they are under 0.35 eV/Å and two steps have gained under 0.03 eV.", "check_against_measurements": {"summary": "This method failed its comparison with measurements on such contacts. Against published electron barriers of 28 contacts on ZnO and β-Ga₂O₃, it was 0.57 eV off (root mean square), and 0.28 eV too low on average. The difference between two contacts was 0.75 eV off, which is worse than the 0.25 eV of predicting none, as it makes barriers vary with the metal far more than measured ones do. Compounds and interface energies are unchecked. That comparison came before the search was made to favour stoichiometric faces, and a rerun of most of its cases was still worse than predicting none. The calculated gaps of ZnO and β-Ga₂O₃ are only 2.50 and 4.19 eV, against a measured 3.35 (as quoted in Allen's thesis, University of Canterbury, 2008) and 4.88 (as quoted by Mock et al., Physical Review B 96, 245205, 2017), so hole barriers are probably too low. So these values are this method's, and aren't known to be a real contact's.", "properties": {}}, "notes": ["on this polar face the barrier is rough, as the potential's slope in the semiconductor's middle is followed in a straight line to the face", "arsenic's chemical potential is against its layers as r²SCAN relaxed them, which lie much further apart than in grey arsenic", "every interface is clean and at 0 K; the search lets the outer 3 to 4 Å of each crystal mix, which for a reactive metal can take up most or all of the contact, as that may be only 11 Å thick", "the search is short and can miss the lowest arrangement, and the barriers have no image lowering or band bending", "the k-mesh is shifted to leave out the zone's centre, so states at a band's very edge aren't sampled; a negative barrier means that the Fermi level lies in the band, and its size is rough", "VASP supplied the band edges' small steps from the k-mesh to the true extrema, and the spin–orbit shift", "in choosing the cells, any more or less O than a stoichiometric face has was priced at whichever end of the semiconductor's range of chemical potentials favours it least", "the search could add or remove outer atoms, so the element that meets the contact needn't be the one that usually ends this face"], "caution": "Some of these results are doubtful; see the notes after them.", "electron_barrier_eV": 0.27, "hole_barrier_eV": 2.23, "hse06_band_gap_eV": 2.5, "interface_energy_J_per_m2": 1.49, "interface_energy_with_no_reservoir_J_per_m2": 1.56, "values_are": "means over the cells", "cells_without_a_result": 0, "barrier_standard_error_eV": 0.19, "barrier_standard_error_is": "from the 0.27 eV by which such a contact's cells usually scatter", "chemical_potentials_against_the_elements_eV": {"Zn": -1.64, "O": -1.64, "Ni": -0.42, "As": -0.21}, "cells": [{"contact_face": "(001)", "contact_strains_percent": [2.3, -2.8], "area_angstrom2": 54.5, "formula": "As33Ni17O54Zn54", "electron_barrier_eV": 0.2, "hole_barrier_eV": 2.3, "interface_energy_J_per_m2": 1.42, "rough_electron_barrier_at_the_opposite_face_eV": -0.15, "k_mesh": [6, 4, 1], "largest_force_eV_per_angstrom": 0.117, "relaxation_settled": true, "thickest_mixed_layer_angstrom": 0.0, "contact_atoms": 50, "contact_atoms_over_3.6_angstrom_from_the_semiconductors": 37, "structure_from_the_learned_potential": {"lattice_angstrom": [[4.858, 2.805, 0.0], [-4.858, 8.415, 0.0], [-0.086, 5.307, 39.302]], "species": ["Ni", "As", "As", "Ni", "As", "Ni", "As", "As", "As", "As", "Zn", "Zn", "Zn", "Zn", "Zn", "O", "Zn", "O", "O", "O", "O", "O", "Zn", "Zn", "Zn", "Zn", "Zn", "Zn", "O", "O", "O", "O", "O", "O", "Zn", "Zn", "Zn", "Zn", "Zn", "Zn", "O", "O", "O", "O", "O", "O", "Zn", "Zn", "Zn", "Zn", "Zn", "Zn", "O", "O", "O", "O", "O", "O", "Zn", "Zn", "Zn", "Zn", "Zn", "Zn", "O", "O", "O", "O", "O", "O", "Zn", "Zn", "Zn", "Zn", "Zn", "Zn", "O", "O", "O", "O", "O", "O", "Zn", "Zn", "Zn", "Zn", "Zn", "Zn", "O", "O", "O", "O", "O", "O", "Zn", "Zn", "Zn", "Zn", "Zn", "Zn", "O", "O", "O", "O", "O", "O", "Zn", "Zn", "Zn", "Zn", "Zn", "Zn", "O", "O", "O", "O", "O", "O", "Ni", "Ni", "As", "As", "As", "As", "As", "As", "Ni", "Ni", "As", "As", "As", "As", "Ni", "Ni", "Ni", "Ni", "As", "As", "As", "As", "As", "As", "As", "As", "Ni", "Ni", "Ni", "Ni", "As", "As", "As", "As", "As", "As", "As", "As", "Ni", "Ni"], "cartesian_positions_angstrom": [[-0.29, 4.666, -14.622], [-0.307, 9.093, -14.659], [4.694, 3.101, -14.527], [-2.67, 9.018, -14.538], [1.993, 4.556, -14.463], [1.287, 8.097, -13.368], [-1.868, 3.687, -13.238], [2.522, 2.549, -13.152], [-0.151, 6.35, -13.044], [-2.409, 7.279, -12.939], [-1.602, 2.904, -10.864], [1.692, 2.833, -10.801], [1.606, 8.412, -10.818], [-1.692, 8.308, -10.759], [0.011, 5.631, -10.71], [0.077, 3.735, -10.166], [4.838, 2.805, -10.466], [-0.08, 9.318, -10.18], [3.264, 3.854, -10.129], [1.612, 0.964, -10.132], [1.639, 6.572, -10.079], [-1.648, 6.471, -10.0], [0.015, 3.749, -8.161], [1.628, 6.559, -8.109], [3.226, 3.796, -8.111], [-0.012, 9.316, -8.132], [1.637, 0.955, -8.108], [-1.626, 6.518, -8.048], [4.852, 2.802, -7.581], [1.633, 2.821, -7.528], [0.021, 5.6, -7.5], [-1.629, 8.414, -7.507], [-1.596, 2.841, -7.505], [1.588, 8.419, -7.48], [-3.248, 5.612, -5.496], [-1.623, 8.418, -5.511], [-1.611, 2.814, -5.516], [0.008, 5.606, -5.515], [-0.004, 0.001, -5.558], [1.621, 2.81, -5.527], [-0.009, 9.364, -4.916], [1.608, 0.938, -4.926], [1.624, 6.546, -4.908], [-1.616, 6.546, -4.915], [3.244, 3.742, -4.926], [0.009, 3.74, -4.908], [0.0, 9.35, -2.929], [1.619, 0.935, -2.929], [1.619, 6.545, -2.929], [-1.619, 6.545, -2.929], [3.239, 3.74, -2.929], [0.0, 3.74, -2.929], [-3.239, 5.61, -2.296], [-1.619, 8.415, -2.296], [-1.619, 2.805, -2.296], [0.0, 5.61, -2.296], [0.0, 0.0, -2.296], [1.619, 2.805, -2.296], [-3.239, 5.61, -0.316], [-1.619, 8.415, -0.316], [-1.619, 2.805, -0.316], [0.0, 5.61, -0.316], [0.0, 0.0, -0.316], [1.619, 2.805, -0.316], [0.0, 9.35, 0.316], [1.619, 0.935, 0.316], [1.619, 6.545, 0.316], [-1.619, 6.545, 0.316], [3.239, 3.74, 0.316], [0.0, 3.74, 0.316], [0.0, 9.35, 2.296], [1.619, 0.935, 2.296], [1.619, 6.545, 2.296], [-1.619, 6.545, 2.296], [3.239, 3.74, 2.296], [0.0, 3.74, 2.296], [-3.239, 5.61, 2.929], [-1.619, 8.415, 2.929], [-1.619, 2.805, 2.929], [0.0, 5.61, 2.929], [0.0, 0.0, 2.929], [1.619, 2.805, 2.929], [-3.232, 5.605, 4.915], [-1.628, 8.399, 4.898], [-1.617, 2.798, 4.9], [-0.004, 5.608, 4.894], [-0.01, -0.002, 4.889], [1.623, 2.81, 4.913], [-0.009, 9.348, 5.514], [1.611, 0.927, 5.519], [1.617, 6.532, 5.537], [-1.61, 6.54, 5.564], [3.248, 3.741, 5.555], [-0.006, 3.745, 5.537], [-0.048, 9.369, 7.47], [-3.285, 9.326, 7.48], [1.615, 6.485, 7.501], [-0.022, 3.752, 7.506], [-1.57, 6.54, 7.544], [3.277, 3.743, 7.535], [1.594, 8.403, 8.018], [1.616, 2.797, 8.042], [-1.648, 8.429, 8.142], [-1.618, 2.814, 8.183], [0.011, 11.181, 8.228], [0.023, 5.589, 8.256], [1.564, 8.45, 9.916], [1.697, 2.876, 9.978], [-1.843, 8.492, 10.09], [-1.53, 2.735, 10.18], [4.819, 2.85, 10.251], [0.004, 5.484, 10.263], [-1.67, 6.562, 10.501], [3.215, 3.727, 10.71], [1.684, 6.633, 10.801], [-0.063, 9.216, 10.809], [1.518, 1.069, 10.83], [0.068, 3.612, 10.853], [0.792, 2.284, 12.302], [-1.56, 6.479, 12.444], [1.985, 7.352, 12.538], [-0.251, 8.424, 12.541], [2.1, 1.491, 13.996], [-0.454, 3.085, 14.024], [-2.973, 7.447, 14.096], [-0.223, 5.546, 14.107], [-0.41, 9.974, 14.183], [2.069, 5.813, 14.194], [1.939, 7.415, 15.911], [4.372, 3.184, 15.842], [-0.288, 8.386, 15.913], [2.149, 4.182, 15.841], [-1.605, 6.497, 15.87], [0.828, 2.284, 15.867], [-0.391, 10.005, 17.642], [2.042, 5.785, 17.632], [-0.273, 5.603, 17.637], [2.159, 1.406, 17.631], [-2.937, 7.388, 17.64], [-0.504, 3.164, 17.633], [1.936, 7.394, 19.397], [4.373, 3.178, 19.422], [-0.289, 8.408, 19.417], [2.146, 4.19, 19.407], [-1.607, 6.501, 19.408], [0.828, 2.283, 19.415], [-0.385, 10.0, 21.196], [2.028, 5.791, 21.16], [-0.281, 5.616, 21.181], [2.167, 1.406, 21.224], [-2.926, 7.38, 21.204], [-0.532, 3.189, 21.137], [1.902, 7.379, 22.903], [4.429, 3.194, 22.974], [-0.337, 8.404, 22.983], [2.16, 4.206, 22.999], [-1.595, 6.463, 22.98], [0.787, 2.35, 22.872]]}, "structure_relaxed_in_r2scan": {"lattice_angstrom": [[4.858, 2.805, 0.0], [-4.858, 8.415, 0.0], [-0.09, 5.294, 39.284]], "species": ["Ni", "As", "As", "Ni", "As", "Ni", "As", "As", "As", "As", "Zn", "Zn", "Zn", "Zn", "Zn", "O", "Zn", "O", "O", "O", "O", "O", "Zn", "Zn", "Zn", "Zn", "Zn", "Zn", "O", "O", "O", "O", "O", "O", "Zn", "Zn", "Zn", "Zn", "Zn", "Zn", "O", "O", "O", "O", "O", "O", "Zn", "Zn", "Zn", "Zn", "Zn", "Zn", "O", "O", "O", "O", "O", "O", "Zn", "Zn", "Zn", "Zn", "Zn", "Zn", "O", "O", "O", "O", "O", "O", "Zn", "Zn", "Zn", "Zn", "Zn", "Zn", "O", "O", "O", "O", "O", "O", "Zn", "Zn", "Zn", "Zn", "Zn", "Zn", "O", "O", "O", "O", "O", "O", "Zn", "Zn", "Zn", "Zn", "Zn", "Zn", "O", "O", "O", "O", "O", "O", "Zn", "Zn", "Zn", "Zn", "Zn", "Zn", "O", "O", "O", "O", "O", "O", "Ni", "Ni", "As", "As", "As", "As", "As", "As", "Ni", "Ni", "As", "As", "As", "As", "Ni", "Ni", "Ni", "Ni", "As", "As", "As", "As", "As", "As", "As", "As", "Ni", "Ni", "Ni", "Ni", "As", "As", "As", "As", "As", "As", "As", "As", "Ni", "Ni"], "cartesian_positions_angstrom": [[-0.3, 4.719, -14.667], [-0.289, 9.07, -14.705], [4.692, 3.074, -14.546], [-2.651, 9.014, -14.606], [1.981, 4.579, -14.532], [1.322, 8.091, -13.398], [-1.839, 3.692, -13.248], [2.491, 2.547, -13.207], [-0.166, 6.374, -13.046], [-2.426, 7.312, -12.943], [-1.6, 2.906, -10.877], [1.692, 2.826, -10.828], [1.619, 8.386, -10.881], [-1.7, 8.31, -10.767], [0.006, 5.634, -10.715], [0.078, 3.735, -10.169], [4.848, 2.789, -10.476], [-0.068, 9.3, -10.195], [3.27, 3.845, -10.148], [1.608, 0.966, -10.109], [1.638, 6.565, -10.077], [-1.663, 6.467, -10.004], [0.014, 3.745, -8.178], [1.626, 6.557, -8.123], [3.224, 3.793, -8.14], [-0.01, 9.304, -8.161], [1.636, 0.955, -8.108], [-1.634, 6.513, -8.064], [4.847, 2.793, -7.579], [1.633, 2.823, -7.52], [0.016, 5.595, -7.499], [-1.627, 8.41, -7.502], [-1.596, 2.833, -7.505], [1.583, 8.413, -7.472], [-3.248, 5.611, -5.5], [-1.621, 8.418, -5.518], [-1.609, 2.812, -5.525], [0.009, 5.605, -5.524], [-0.004, -0.001, -5.569], [1.624, 2.812, -5.531], [-0.008, 9.364, -4.908], [1.608, 0.935, -4.922], [1.626, 6.543, -4.903], [-1.615, 6.545, -4.91], [3.248, 3.741, -4.919], [0.009, 3.739, -4.902], [0.0, 9.35, -2.929], [1.619, 0.935, -2.929], [1.619, 6.545, -2.929], [-1.619, 6.545, -2.929], [3.239, 3.74, -2.929], [0.0, 3.74, -2.929], [-3.239, 5.61, -2.296], [-1.619, 8.415, -2.296], [-1.619, 2.805, -2.296], [0.0, 5.61, -2.296], [0.0, 0.0, -2.296], [1.619, 2.805, -2.296], [-3.239, 5.61, -0.316], [-1.619, 8.415, -0.316], [-1.619, 2.805, -0.316], [0.0, 5.61, -0.316], [0.0, 0.0, -0.316], [1.619, 2.805, -0.316], [0.0, 9.35, 0.316], [1.619, 0.935, 0.316], [1.619, 6.545, 0.316], [-1.619, 6.545, 0.316], [3.239, 3.74, 0.316], [0.0, 3.74, 0.316], [0.0, 9.35, 2.296], [1.619, 0.935, 2.296], [1.619, 6.545, 2.296], [-1.619, 6.545, 2.296], [3.239, 3.74, 2.296], [0.0, 3.74, 2.296], [-3.239, 5.61, 2.929], [-1.619, 8.415, 2.929], [-1.619, 2.805, 2.929], [0.0, 5.61, 2.929], [0.0, 0.0, 2.929], [1.619, 2.805, 2.929], [-3.229, 5.606, 4.92], [-1.628, 8.398, 4.903], [-1.615, 2.797, 4.907], [-0.004, 5.61, 4.896], [-0.011, 0.0, 4.892], [1.626, 2.812, 4.923], [-0.008, 9.348, 5.51], [1.612, 0.926, 5.516], [1.617, 6.532, 5.533], [-1.608, 6.539, 5.571], [3.251, 3.741, 5.562], [-0.006, 3.748, 5.536], [-0.048, 9.37, 7.47], [-3.29, 9.324, 7.484], [1.609, 6.484, 7.503], [-0.023, 3.76, 7.512], [-1.572, 6.536, 7.558], [3.283, 3.741, 7.556], [1.59, 8.399, 8.02], [1.612, 2.797, 8.024], [-1.648, 8.429, 8.134], [-1.621, 2.819, 8.174], [0.015, 11.173, 8.237], [0.023, 5.592, 8.273], [1.554, 8.446, 9.919], [1.682, 2.872, 9.97], [-1.847, 8.492, 10.085], [-1.538, 2.745, 10.179], [4.815, 2.83, 10.288], [-0.005, 5.496, 10.299], [-1.689, 6.567, 10.504], [3.209, 3.73, 10.664], [1.689, 6.646, 10.831], [-0.077, 9.193, 10.834], [1.514, 1.069, 10.818], [0.065, 3.614, 10.843], [0.775, 2.277, 12.312], [-1.551, 6.47, 12.448], [1.976, 7.361, 12.566], [-0.245, 8.412, 12.566], [2.092, 1.507, 14.01], [-0.447, 3.071, 14.052], [-3.01, 7.485, 14.056], [-0.182, 5.511, 14.061], [-0.419, 9.983, 14.191], [2.084, 5.823, 14.223], [1.95, 7.436, 15.92], [4.386, 3.192, 15.827], [-0.291, 8.39, 15.917], [2.155, 4.165, 15.826], [-1.598, 6.505, 15.86], [0.833, 2.289, 15.892], [-0.388, 10.018, 17.631], [2.056, 5.784, 17.614], [-0.255, 5.606, 17.615], [2.172, 1.411, 17.625], [-2.942, 7.414, 17.609], [-0.5, 3.175, 17.631], [1.947, 7.424, 19.35], [4.383, 3.187, 19.388], [-0.283, 8.409, 19.374], [2.154, 4.18, 19.373], [-1.594, 6.513, 19.367], [0.841, 2.279, 19.401], [-0.366, 9.994, 21.145], [2.021, 5.808, 21.09], [-0.279, 5.608, 21.138], [2.198, 1.381, 21.204], [-2.917, 7.372, 21.15], [-0.557, 3.207, 21.073], [1.902, 7.379, 22.848], [4.432, 3.209, 22.883], [-0.323, 8.395, 22.948], [2.179, 4.19, 22.92], [-1.597, 6.459, 22.926], [0.784, 2.363, 22.768]]}}, {"contact_face": "(010)", "contact_strains_percent": [-0.1, -5.9], "area_angstrom2": 63.6, "formula": "As44Ni24O63Zn63", "electron_barrier_eV": 0.33, "hole_barrier_eV": 2.17, "interface_energy_J_per_m2": 1.57, "rough_electron_barrier_at_the_opposite_face_eV": -0.22, "k_mesh": [6, 2, 1], "largest_force_eV_per_angstrom": 0.106, "relaxation_settled": true, "thickest_mixed_layer_angstrom": 0.0, "contact_atoms": 68, "contact_atoms_over_3.6_angstrom_from_the_semiconductors": 53, "structure_from_the_learned_potential": {"lattice_angstrom": [[4.858, 2.805, 0.0], [-8.097, 8.415, 0.0], [-3.861, 2.003, 40.782]], "species": ["As", "As", "As", "As", "As", "As", "As", "As", "Ni", "Ni", "Ni", "Ni", "As", "As", "As", "As", "Zn", "Zn", "Zn", "Zn", "Zn", "O", "Zn", "O", "Zn", "O", "O", "O", "O", "O", "Zn", "Zn", "Zn", "Zn", "Zn", "Zn", "Zn", "O", "O", "O", "O", "O", "O", "O", "Zn", "Zn", "Zn", "Zn", "Zn", "Zn", "Zn", "O", "O", "O", "O", "O", "O", "O", "Zn", "Zn", "Zn", "Zn", "Zn", "Zn", "Zn", "O", "O", "O", "O", "O", "O", "O", "Zn", "Zn", "Zn", "Zn", "Zn", "Zn", "Zn", "O", "O", "O", "O", "O", "O", "O", "Zn", "Zn", "Zn", "Zn", "Zn", "Zn", "Zn", "O", "O", "O", "O", "O", "O", "O", "Zn", "Zn", "Zn", "Zn", "Zn", "Zn", "Zn", "O", "O", "O", "O", "O", "O", "O", "Zn", "Zn", "Zn", "Zn", "Zn", "Zn", "Zn", "O", "O", "O", "O", "O", "O", "O", "Zn", "Zn", "Zn", "Zn", "Zn", "Zn", "Zn", "O", "O", "O", "O", "O", "O", "O", "Ni", "Ni", "Ni", "As", "Ni", "As", "As", "As", "As", "As", "As", "As", "Ni", "Ni", "Ni", "Ni", "As", "As", "As", "As", "As", "As", "As", "As", "Ni", "Ni", "Ni", "Ni", "As", "As", "As", "As", "As", "As", "As", "As", "Ni", "Ni", "Ni", "Ni", "As", "As", "As", "As", "As", "As", "As", "As", "Ni", "Ni", "Ni", "Ni"], "cartesian_positions_angstrom": [[-1.307, 6.271, -16.061], [1.956, 4.846, -16.062], [-4.504, 7.67, -16.034], [0.336, 0.673, -15.975], [-2.097, 9.082, -14.512], [-3.752, 4.788, -14.559], [2.777, 2.018, -14.508], [-0.493, 3.442, -14.564], [1.658, 3.96, -13.959], [-1.625, 5.385, -13.973], [-4.772, 6.771, -13.939], [-8.058, 8.237, -13.783], [0.462, 5.738, -13.09], [-5.887, 8.567, -13.018], [-2.626, 7.256, -12.973], [-1.17, 1.724, -12.965], [-1.692, 8.368, -10.88], [-1.546, 2.781, -10.766], [-4.916, 8.451, -10.764], [0.064, 5.681, -10.69], [-3.242, 11.234, -11.007], [-4.921, 6.523, -10.209], [-3.216, 5.655, -10.572], [-3.275, 9.385, -10.213], [1.625, 2.806, -10.437], [0.016, 3.797, -10.095], [-3.12, 3.773, -10.094], [-1.57, 6.545, -10.04], [3.272, 3.694, -10.07], [-6.571, 9.348, -10.062], [-4.89, 6.55, -8.164], [-3.249, 9.369, -8.201], [-3.208, 3.745, -8.084], [-0.007, 3.766, -8.072], [-1.607, 6.569, -8.057], [3.274, 3.732, -8.078], [-6.503, 9.326, -8.076], [-3.258, 5.633, -7.54], [1.62, 2.808, -7.529], [-3.24, 11.19, -7.48], [-4.848, 8.413, -7.557], [-1.641, 8.448, -7.532], [0.021, 5.633, -7.498], [-1.602, 2.801, -7.497], [-4.853, 8.413, -5.55], [-3.249, 5.624, -5.531], [-1.627, 8.429, -5.533], [-1.615, 2.806, -5.499], [0.004, 5.62, -5.498], [0.002, -0.013, -5.495], [1.622, 2.802, -5.523], [1.627, 0.933, -4.924], [-4.865, 6.55, -4.924], [-3.246, 9.339, -4.912], [-3.232, 3.756, -4.92], [-1.625, 6.554, -4.928], [3.238, 3.741, -4.916], [0.008, 3.746, -4.918], [1.619, 0.935, -2.929], [-4.858, 6.545, -2.929], [-3.239, 9.35, -2.929], [-3.239, 3.74, -2.929], [-1.619, 6.545, -2.929], [3.239, 3.74, -2.929], [0.0, 3.74, -2.929], [-4.858, 8.415, -2.296], [-3.239, 5.61, -2.296], [-1.619, 8.415, -2.296], [-1.619, 2.805, -2.296], [0.0, 5.61, -2.296], [0.0, 0.0, -2.296], [1.619, 2.805, -2.296], [-4.858, 8.415, -0.316], [-3.239, 5.61, -0.316], [-1.619, 8.415, -0.316], [-1.619, 2.805, -0.316], [0.0, 5.61, -0.316], [0.0, 0.0, -0.316], [1.619, 2.805, -0.316], [1.619, 0.935, 0.316], [-4.858, 6.545, 0.316], [-3.239, 9.35, 0.316], [-3.239, 3.74, 0.316], [-1.619, 6.545, 0.316], [3.239, 3.74, 0.316], [0.0, 3.74, 0.316], [1.619, 0.935, 2.296], [-4.858, 6.545, 2.296], [-3.239, 9.35, 2.296], [-3.239, 3.74, 2.296], [-1.619, 6.545, 2.296], [3.239, 3.74, 2.296], [0.0, 3.74, 2.296], [-4.858, 8.415, 2.929], [-3.239, 5.61, 2.929], [-1.619, 8.415, 2.929], [-1.619, 2.805, 2.929], [0.0, 5.61, 2.929], [0.0, 0.0, 2.929], [1.619, 2.805, 2.929], [-4.86, 8.405, 4.899], [-3.236, 5.587, 4.892], [-1.626, 8.398, 4.904], [-1.626, 2.811, 4.9], [0.006, 5.613, 4.897], [-0.004, 0.001, 4.903], [1.619, 2.812, 4.908], [1.623, 0.938, 5.515], [-4.85, 6.522, 5.521], [-3.238, 9.343, 5.52], [-3.245, 3.735, 5.59], [-1.624, 6.521, 5.553], [3.239, 3.756, 5.537], [-0.011, 3.752, 5.544], [-4.83, 6.499, 7.476], [-1.645, 6.479, 7.509], [-0.029, 3.762, 7.506], [-3.247, 9.349, 7.493], [1.631, 0.942, 7.487], [-3.247, 3.723, 7.558], [3.257, 3.782, 7.511], [1.609, 2.838, 8.06], [-1.61, 8.365, 8.064], [-8.087, 8.416, 8.08], [-4.857, 8.365, 8.078], [-1.62, 2.842, 8.227], [-3.244, 5.581, 8.273], [-0.015, 5.623, 8.253], [-1.604, 8.361, 9.99], [1.641, 2.908, 10.014], [-4.899, 8.301, 10.049], [-8.104, 8.449, 10.076], [-3.311, 5.552, 10.25], [-1.526, 2.778, 10.219], [-0.023, 5.589, 10.207], [3.254, 3.724, 10.659], [-3.245, 9.313, 10.458], [1.657, 0.989, 10.521], [-3.228, 3.682, 10.98], [-4.943, 6.458, 10.807], [-1.678, 6.513, 10.909], [0.049, 3.769, 10.864], [-3.155, 9.107, 12.313], [1.936, 1.633, 12.316], [-5.552, 6.268, 12.761], [-1.933, 7.18, 12.764], [0.559, 3.775, 12.801], [-0.178, 1.472, 13.052], [-5.032, 8.379, 13.194], [1.598, 5.88, 12.864], [-4.154, 5.117, 14.087], [-1.183, 4.069, 14.223], [2.192, 2.733, 14.276], [-2.655, 9.714, 14.4], [-2.221, 5.992, 15.025], [4.332, 3.274, 15.137], [1.017, 4.518, 15.2], [-5.424, 7.476, 15.215], [-6.525, 9.415, 15.922], [-3.28, 7.894, 15.895], [-1.709, 2.34, 15.897], [-0.102, 6.452, 15.854], [-5.729, 6.506, 17.285], [-2.523, 5.101, 17.25], [-4.098, 10.73, 17.298], [0.731, 3.693, 17.32], [-3.002, 8.781, 18.072], [0.213, 7.37, 18.047], [1.864, 1.79, 18.108], [-1.404, 3.185, 18.089], [-5.136, 8.251, 18.859], [-1.912, 6.839, 18.836], [-0.276, 1.255, 18.869], [1.33, 5.456, 18.874], [-2.716, 9.658, 20.234], [-4.342, 5.446, 20.219], [2.152, 2.66, 20.262], [-1.093, 4.049, 20.248], [-5.447, 7.381, 21.014], [-2.211, 5.974, 21.008], [4.284, 3.182, 21.031], [1.036, 4.588, 21.042], [-6.542, 9.323, 21.828], [-3.315, 7.906, 21.803], [-1.688, 2.306, 21.834], [-0.082, 6.513, 21.81], [-5.75, 6.508, 23.178], [-2.501, 5.094, 23.18], [-4.108, 10.723, 23.197], [0.745, 3.739, 23.231], [-3.026, 8.771, 23.961], [0.222, 7.389, 23.964], [1.851, 1.807, 23.984], [-1.387, 3.179, 23.998]]}, "structure_relaxed_in_r2scan": {"lattice_angstrom": [[4.858, 2.805, 0.0], [-8.097, 8.415, 0.0], [-3.874, 1.997, 40.786]], "species": ["As", "As", "As", "As", "As", "As", "As", "As", "Ni", "Ni", "Ni", "Ni", "As", "As", "As", "As", "Zn", "Zn", "Zn", "Zn", "Zn", "O", "Zn", "O", "Zn", "O", "O", "O", "O", "O", "Zn", "Zn", "Zn", "Zn", "Zn", "Zn", "Zn", "O", "O", "O", "O", "O", "O", "O", "Zn", "Zn", "Zn", "Zn", "Zn", "Zn", "Zn", "O", "O", "O", "O", "O", "O", "O", "Zn", "Zn", "Zn", "Zn", "Zn", "Zn", "Zn", "O", "O", "O", "O", "O", "O", "O", "Zn", "Zn", "Zn", "Zn", "Zn", "Zn", "Zn", "O", "O", "O", "O", "O", "O", "O", "Zn", "Zn", "Zn", "Zn", "Zn", "Zn", "Zn", "O", "O", "O", "O", "O", "O", "O", "Zn", "Zn", "Zn", "Zn", "Zn", "Zn", "Zn", "O", "O", "O", "O", "O", "O", "O", "Zn", "Zn", "Zn", "Zn", "Zn", "Zn", "Zn", "O", "O", "O", "O", "O", "O", "O", "Zn", "Zn", "Zn", "Zn", "Zn", "Zn", "Zn", "O", "O", "O", "O", "O", "O", "O", "Ni", "Ni", "Ni", "As", "Ni", "As", "As", "As", "As", "As", "As", "As", "Ni", "Ni", "Ni", "Ni", "As", "As", "As", "As", "As", "As", "As", "As", "Ni", "Ni", "Ni", "Ni", "As", "As", "As", "As", "As", "As", "As", "As", "Ni", "Ni", "Ni", "Ni", "As", "As", "As", "As", "As", "As", "As", "As", "Ni", "Ni", "Ni", "Ni"], "cartesian_positions_angstrom": [[-1.299, 6.292, -16.068], [1.964, 4.859, -16.074], [-4.497, 7.687, -16.045], [0.347, 0.699, -15.985], [-2.107, 9.073, -14.504], [-3.768, 4.772, -14.59], [2.784, 2.02, -14.536], [-0.502, 3.438, -14.591], [1.658, 3.951, -13.992], [-1.635, 5.374, -14.01], [-4.77, 6.761, -13.974], [-8.051, 8.245, -13.818], [0.449, 5.711, -13.088], [-5.88, 8.554, -13.03], [-2.654, 7.203, -12.956], [-1.18, 1.71, -12.976], [-1.682, 8.364, -10.877], [-1.552, 2.788, -10.786], [-4.915, 8.453, -10.777], [0.068, 5.688, -10.694], [-3.247, 11.225, -11.024], [-4.913, 6.521, -10.198], [-3.202, 5.664, -10.633], [-3.272, 9.38, -10.21], [1.622, 2.814, -10.5], [0.014, 3.8, -10.093], [-3.117, 3.787, -10.092], [-1.564, 6.546, -10.026], [3.272, 3.691, -10.072], [-6.578, 9.354, -10.076], [-4.886, 6.548, -8.186], [-3.248, 9.373, -8.221], [-3.203, 3.75, -8.106], [-0.004, 3.766, -8.097], [-1.607, 6.569, -8.065], [3.274, 3.731, -8.103], [-6.508, 9.331, -8.106], [-3.259, 5.633, -7.521], [1.62, 2.808, -7.514], [-3.24, 11.191, -7.47], [-4.851, 8.415, -7.552], [-1.641, 8.452, -7.519], [0.026, 5.632, -7.486], [-1.6, 2.8, -7.488], [-4.854, 8.414, -5.564], [-3.249, 5.625, -5.534], [-1.627, 8.432, -5.539], [-1.614, 2.806, -5.51], [0.007, 5.62, -5.506], [0.002, -0.012, -5.504], [1.623, 2.802, -5.531], [1.628, 0.933, -4.912], [-4.865, 6.553, -4.911], [-3.248, 9.339, -4.9], [-3.23, 3.755, -4.906], [-1.622, 6.555, -4.915], [3.238, 3.74, -4.903], [0.008, 3.745, -4.905], [1.619, 0.935, -2.929], [-4.858, 6.545, -2.929], [-3.239, 9.35, -2.929], [-3.239, 3.74, -2.929], [-1.619, 6.545, -2.929], [3.239, 3.74, -2.929], [0.0, 3.74, -2.929], [-4.858, 8.415, -2.296], [-3.239, 5.61, -2.296], [-1.619, 8.415, -2.296], [-1.619, 2.805, -2.296], [0.0, 5.61, -2.296], [0.0, 0.0, -2.296], [1.619, 2.805, -2.296], [-4.858, 8.415, -0.316], [-3.239, 5.61, -0.316], [-1.619, 8.415, -0.316], [-1.619, 2.805, -0.316], [0.0, 5.61, -0.316], [0.0, 0.0, -0.316], [1.619, 2.805, -0.316], [1.619, 0.935, 0.316], [-4.858, 6.545, 0.316], [-3.239, 9.35, 0.316], [-3.239, 3.74, 0.316], [-1.619, 6.545, 0.316], [3.239, 3.74, 0.316], [0.0, 3.74, 0.316], [1.619, 0.935, 2.296], [-4.858, 6.545, 2.296], [-3.239, 9.35, 2.296], [-3.239, 3.74, 2.296], [-1.619, 6.545, 2.296], [3.239, 3.74, 2.296], [0.0, 3.74, 2.296], [-4.858, 8.415, 2.929], [-3.239, 5.61, 2.929], [-1.619, 8.415, 2.929], [-1.619, 2.805, 2.929], [0.0, 5.61, 2.929], [0.0, 0.0, 2.929], [1.619, 2.805, 2.929], [-4.861, 8.404, 4.906], [-3.236, 5.589, 4.898], [-1.627, 8.399, 4.913], [-1.63, 2.809, 4.911], [0.003, 5.617, 4.904], [-0.011, 0.004, 4.916], [1.62, 2.816, 4.921], [1.622, 0.937, 5.499], [-4.851, 6.521, 5.514], [-3.24, 9.342, 5.511], [-3.25, 3.738, 5.583], [-1.627, 6.521, 5.551], [3.236, 3.759, 5.541], [-0.016, 3.756, 5.528], [-4.835, 6.501, 7.482], [-1.65, 6.478, 7.522], [-0.037, 3.77, 7.501], [-3.252, 9.351, 7.497], [1.626, 0.94, 7.484], [-3.258, 3.732, 7.566], [3.25, 3.786, 7.545], [1.591, 2.832, 8.029], [-1.615, 8.366, 8.053], [-8.086, 8.414, 8.061], [-4.863, 8.366, 8.068], [-1.627, 2.858, 8.205], [-3.254, 5.588, 8.273], [-0.019, 5.622, 8.248], [-1.617, 8.379, 9.985], [1.595, 2.894, 9.997], [-4.901, 8.33, 10.046], [-8.111, 8.457, 10.077], [-3.322, 5.568, 10.265], [-1.556, 2.793, 10.22], [-0.024, 5.588, 10.217], [3.219, 3.729, 10.52], [-3.251, 9.33, 10.463], [1.647, 0.994, 10.535], [-3.25, 3.697, 10.962], [-4.956, 6.486, 10.793], [-1.675, 6.531, 10.878], [0.028, 3.763, 10.865], [-3.133, 9.132, 12.343], [1.953, 1.637, 12.341], [-5.54, 6.266, 12.758], [-1.98, 7.174, 12.743], [0.582, 3.754, 12.796], [-0.189, 1.397, 13.031], [-5.005, 8.38, 13.228], [1.621, 5.857, 12.881], [-4.16, 5.089, 14.086], [-1.163, 4.083, 14.217], [2.206, 2.744, 14.308], [-2.618, 9.739, 14.426], [-2.221, 5.979, 15.069], [4.339, 3.275, 15.163], [1.024, 4.524, 15.227], [-5.398, 7.484, 15.252], [-6.509, 9.422, 15.925], [-3.247, 7.904, 15.906], [-1.69, 2.355, 15.887], [-0.105, 6.456, 15.876], [-5.709, 6.504, 17.3], [-2.52, 5.068, 17.249], [-4.093, 10.715, 17.299], [0.74, 3.669, 17.332], [-2.986, 8.786, 18.082], [0.211, 7.377, 18.068], [1.876, 1.785, 18.13], [-1.398, 3.182, 18.109], [-5.134, 8.263, 18.862], [-1.921, 6.833, 18.831], [-0.276, 1.261, 18.87], [1.324, 5.462, 18.872], [-2.708, 9.666, 20.234], [-4.355, 5.454, 20.223], [2.152, 2.676, 20.262], [-1.1, 4.056, 20.249], [-5.434, 7.386, 21.012], [-2.212, 5.972, 20.999], [4.297, 3.181, 21.025], [1.038, 4.588, 21.038], [-6.522, 9.316, 21.822], [-3.299, 7.896, 21.792], [-1.675, 2.292, 21.825], [-0.074, 6.501, 21.8], [-5.739, 6.508, 23.164], [-2.491, 5.084, 23.159], [-4.098, 10.715, 23.179], [0.759, 3.738, 23.218], [-3.025, 8.765, 23.927], [0.222, 7.387, 23.929], [1.852, 1.811, 23.957], [-1.383, 3.176, 23.964]]}}], "notes_on_the_results": {"notes": ["at electron barriers under 0.37 eV the Fermi level is inside r²SCAN's own conduction band, whose electrons may hold the barrier up", "the search could add or remove atoms at the chemical potentials given, as if from a reservoir, and the interface energy includes what that gained; had the two crystals been their only source, with pure elements left over, the same cells would give 1.56 J/m², or less if those elements reacted in turn"]}, "run_times": ["structure search with the learned potential PET-MAD, 2 runs (158 to 194 atoms): 537 to 670 s each on 16 vCPUs (AMD EPYC).", "r²SCAN relaxation in our DFT code, 2 runs (158 to 194 atoms): 269 to 484 s each on 16 vCPUs (Intel Xeon).", "r²SCAN single point in our DFT code (158 atoms): 2,305 s on 16 vCPUs (Intel Xeon).", "r²SCAN single point in our DFT code (194 atoms): 319 s on 16 vCPUs (Intel Xeon)."]}